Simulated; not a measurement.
{"formula": "C15H15NSe2", "space_group": "P-1", "property": "point defect", "of": {"defect": "Si on N's site"}, "method": {"name": "r²SCAN+rVV10 supercell at one k-point, searched from several starting structures in PBEsol, corrected for its size, and set against HSE06's band edges", "program": "VASP 6.6.1, with our DFT code for the band edges and the permittivity, and pydefect 0.10.1 for the correction", "known_error": "Twenty-four acceptors' levels were 0.26 eV from measured ones on average, and mostly too deep; formation energies were 0.5 eV off for Schottky and Frenkel pairs, nearly all in halides, and a like calculation of neutral oxygen vacancies was 0.8 eV off."}, "notes": ["Charges from +1 to −1 were calculated, in a supercell of 132 atoms whose images lie 10.2 Å apart. There, at one mean-value k-point, away from Γ, VASP relaxed ten defect structures with PBEsol, and then, with r²SCAN+rVV10, the best at each charge that the defect held. A relaxation stops, often at its first step in the second functional, once it is predicted to gain under 4 meV more in the first or 8 meV in the second, and that gain is counted. One that runs out of steps may have up to 50 meV left. The size correction (after Kumagai and Oba) uses a static permittivity of 2.8 to 3.9 by axis.", "Only the nearest neighbours are listed, so longer bonds may be left out.", "The remaining notes are on the crystal's structure and ground state.", "In a crystal of molecules, the gap in r²SCAN+rVV10 was typically 35 to 45% narrower than by G₀W₀ in our tests."], "caution": "Some of these results are doubtful; see the notes after them.", "structure": {"cell": {"a": 8.255, "b": 8.909, "c": 9.431, "alpha": 100.81, "beta": 90.06, "gamma": 107.46}, "sites": [["C", "2i", 0.0309, 0.3075, 0.1074], ["C", "2i", 0.037, 0.25, 0.683], ["C", "2i", 0.1251, 0.7986, 0.4089], ["C", "2i", 0.1217, 0.14, 0.6998], ["C", "2i", 0.16, 0.2612, 0.1856], ["C", "2i", 0.1851, 0.4888, 0.3989], ["C", "2i", 0.2065, 0.1264, 0.1227], ["C", "2i", 0.2355, 0.349, 0.3225], ["C", "2i", 0.2478, 0.4597, 0.8199], ["C", "2i", 0.2799, 0.1973, 0.7749], ["C", "2i", 0.3037, 0.6325, 0.8963], ["C", "2i", 0.3242, 0.0767, 0.1917], ["C", "2i", 0.3453, 0.3595, 0.835], ["C", "2i", 0.3536, 0.2973, 0.3908], ["C", "2i", 0.398, 0.1625, 0.327], ["H", "2i", 0.0192, 0.2553, -0.0078], ["H", "2i", 0.05, 0.4705, 0.3788], ["H", "2i", 0.0568, 0.4372, 0.125], ["H", "2i", 0.0652, 0.0135, 0.6542], ["H", "2i", 0.1007, 0.7665, 0.5151], ["H", "2i", 0.1502, 0.0595, 0.0168], ["H", "2i", 0.1884, 0.9273, 0.4253], ["H", "2i", 0.2186, 0.5144, 0.5146], ["H", "2i", 0.2734, 0.6415, 1.0102], ["H", "2i", 0.3509, 0.1156, 0.7876], ["H", "2i", 0.3574, 0.9716, 0.1389], ["H", "2i", 0.4093, 0.3623, 0.4975], ["H", "2i", 0.4408, 0.6867, 0.8935], ["H", "2i", 0.469, 0.4074, 0.8931], ["H", "2i", 0.4893, 0.1259, 0.3842], ["N", "2i", 0.0992, 0.4052, 0.7436], ["Se", "2i", 0.1986, 0.7715, 0.8175], ["Se", "2i", 0.2927, 0.6931, 0.331]], "relaxed_in": "r²SCAN+rVV10", "starting_structure": "a measured one from the Crystallography Open Database"}, "values": {"stable_charges": null, "transition_levels": null, "formation_energy_with_fermi_level_at_valence_band_top_eV": null, "formation_energy_with_fermi_level_in_mid_gap_eV": null}, "ground_state": {"method": "r²SCAN+rVV10", "program": "our DFT code", "energy_above_hull_meV_per_atom": 176, "magnetic_order": "none"}, "notes_on_the_results": {"notes": ["The band edges are HSE06's, by our DFT code, 3.8 eV apart. Aligned by the mean electrostatic potential, HSE06's valence-band top lies 0.46 eV below r²SCAN+rVV10's, and its conduction-band bottom 0.43 eV above r²SCAN+rVV10's, whose gap is 2.92 eV with the supercell's settings. Unless it is said below, a deep level stays put while those edges move, so its depth changes by that edge's shift.", "The defect's levels aren't settled, since at a charge of +1 a run didn't finish or didn't settle.", "The study goes on without counting those runs of the defect, so none of the numbers below is settled. As the Fermi level rises through the gap, the defect's charge goes from +1 to 0, then −1. (+1/0) lies 1.19 eV above the valence-band top and 2.61 eV below the conduction-band bottom. (0/−1) lies 2.74 eV above the valence-band top and 1.06 eV below the conduction-band bottom. A missing state could only deepen the acceptor level.", "At a charge of −1, it has 2 C at 1.80 to 1.84 Å and 1 H at 2.17 Å, where N had 2 C at 1.33 Å and 1 H at 2.37 Å, and lies 1.2 Å off the site, and 2 H atoms have moved 1.0 to 1.3 Å off their sites. At a charge of 0, with one unpaired electron and 60% of the atoms' spin on one Si and one Se, it has 2 C at 1.79 Å, where N had 2 C at 1.33 Å, and lies 0.9 Å off the site, and 2 H atoms have moved 0.7 to 0.9 Å off their sites. At a charge of +1, it has 2 C at 1.75 to 1.79 Å and 1 H at 2.14 Å, where N had 2 C at 1.33 Å, and lies 0.9 Å off the site, and one H atom has moved 1.0 Å off its site.", "Formation energy, not settled: 6.18 eV with the Fermi level in mid-gap (4.99 eV at the valence-band top and 5.13 eV at the conduction-band bottom), with chemical potentials, counted from the elements at 0 K, of −2.81 eV for Si and −0.49 eV for N, in equilibrium with elemental C, solid CH₄ from the Materials Project, solid NH₃ from the Materials Project, solid (NH₄)₂Se₅ (structure by analogy) and solid (NH₄)₂Si(NH₃)Se₃·2NH₃ (structure by analogy). By these energies the crystal can't form from H₂ and N₂ at 1000 K and 1 bar (−0.71 eV for H and −1.03 eV for N), so, of the growths that its competing phases allow, the one that needs the least of those gases is taken, whether or not it is the best. These energies put the crystal 176 meV per atom above its competing phases of other formulas, so it is taken as level with them, which narrows the chemical potentials' range or fixes them.", "At a charge of −1 the defect can capture a hole from the valence-band top, which frees 2.74 eV. Its luminescence isn't settled, since its levels aren't, so these numbers are only for information. The atoms then rearrange, by 16.9 amu^½ Å in mass-weighted distance, and give 0.50 eV to phonons, so the emission peaks at 2.24 eV. Of that relaxation, 0.03 eV is the correction for the cell's size, mostly for the ions' polarisation beyond it. The motion and its forces are only those within the cell. An atom moves by 1.5 Å or more, so that distance is too long if a like site lies nearer. By the forces that set off that motion, the phonons' mean energy is 56 meV, and so the Huang–Rhys factor is 8.8. That makes the band 0.39 eV wide at half its height in the cold, and 0.44 eV at 300 K. The two states' parabolas cross 2.5 eV up, which is the classical barrier to capture without light. Any error in HSE06's gap passes into these energies.", "At a charge of +1 at least one starting structure didn't settle, or rearranged the whole cell, and is left out."]}, "run_times": {"this_property": ["Our DFT code, r²SCAN single point, 2 runs (66 atoms): 17 s (18 k-points) and 37 s (64 k-points) on 16 vCPUs (Intel Xeon).", "Our DFT code, r²SCAN single point with band energies, 3 runs (66 atoms): from 22 s (18 k-points, bands at 31 k-points) to 30 s (36 k-points, bands at 4 k-points) on 16 vCPUs, summing to 77 s.", "Our DFT code, HSE06 single point with band energies (66 atoms, 18 k-points, bands at 5 k-points): 11 min on 32 vCPUs (Intel Xeon).", "Our DFT code, r²SCAN DFPT Γ-point phonons, permittivity and Born charges with their ground state (66 atoms, 18 k-points, further k-points of its own for the field's response): 5.4 min on 16 vCPUs (Intel Xeon).", "pydefect, finite-size charge corrections, 9 runs: 2 to 3 s each on 4 vCPUs, summing to 19 s.", "Its runs, timed or not, include those on the perfect crystal, and any on an element, but not those behind its hull of competing phases."]}}